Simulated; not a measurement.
{"formula": "Y6Si2TeSe3", "space_group": "C2/m", "property": "surface energy and work function", "of": {"face": "(1 1 -2)", "termination": "Y6Si2TeSe3, with Y6Si2TeSe3 at 2.93 Å beneath it as cut"}, "method": {"name": "r²SCAN+rVV10 on a slab", "program": "dft", "known_error": "In our r²SCAN tests, work functions were 0.2 eV too low on average and up to 0.7 (37 faces of 16 crystals), and five elements' mean surface energies within 21% of measurement; compounds' are untested."}, "notes": ["The surface stress is rough: in our test on one face of a metal, it went from 0.8 to 1.9 N/m with the mesh and the thickness.", "The cut breaks 5.8 Y–Se (2.84 to 3.02 Å), 3.9 Y–Si (2.83 to 2.87 Å) and 1.9 Y–Te (3.03 Å) bonds per nm², for the two new faces together.", "The slab is bare and stoichiometric. A learned potential (PET-OMat) chose its cut and starting positions, from which r²SCAN+rVV10 relaxed it. A reconstruction may have been missed, and no other thickness was tried.", "The values leave out spin–orbit coupling."], "structure": {"cell": {"a": 18.015, "b": 4.13, "c": 8.336, "beta": 102.86}, "sites": [["Y", "4i", 0.1703, 0, 0.5765], ["Y", "4i", 0.1733, 0, 0.1057], ["Y", "4i", 0.4919, 0, 0.7301], ["Si", "4i", 0.3327, 0, 0.6646], ["Te", "2a", 0, 0, 0], ["Se", "2c", 0, 0, 0.5], ["Se", "4i", 0.3377, 0, 0.1635]], "relaxed_in": "r²SCAN+rVV10", "starting_structure": "a calculated one from the Alexandria database", "slab": {"atoms": 48, "thickness_A": 11.7, "surface_cell": {"a": 9.24, "b": 11.74, "gamma": 71.9}}}, "values": {"surface_energy_J_per_m2": 0.8, "work_function_eV": 3.16, "tensile_surface_stress_averaged_over_directions_N_per_m": 1.2, "outer_atoms_move_out_from_slab_middle_A": {"Y": {"least": -0.31, "greatest": -0.09}, "Se": 0.06, "Si": 0.08, "Te": 0.33}}, "ground_state": {"method": "r²SCAN+rVV10", "program": "dft", "energy_above_hull_meV_per_atom": 35, "magnetic_order": "none"}, "run_times": {"this_property": ["The learned potential PET-OMat, first guess at the structure, which DFT may not use (12 atoms): 7 s on 4 vCPUs (AMD EPYC).", "The learned potential PET-OMat, screening and relaxations of candidate slabs, 3 runs (at most 112 atoms): from 29 s (1 face) to 3.8 min (17 faces) on 16 vCPUs (AMD EPYC), summing to 5.0 min.", "r²SCAN+rVV10 relaxation in a fixed cell, 4 runs (cell with vacuum): from 27 s (24 atoms, 45 k-points, 4 steps) to 3.3 min (48 atoms, 16 k-points, 4 steps) on 16 vCPUs, summing to 7.5 min.", "r²SCAN+rVV10 single point, 8 runs: from 22 s (12 atoms, 690 k-points) to 3.3 min (48 atoms, 30 k-points, cell with vacuum) on 16 vCPUs, summing to 11 min.", "Together these used 6.2 vCPU-hours.", "These runs were for 4 cuts of its faces together."]}}